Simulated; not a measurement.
{"formula": "Na2CeInS4", "space_group": "P2/m", "property": "a calculation that gave no result", "of": {"calculation": "magnetocrystalline anisotropy", "settings": {"functional": "r2SCAN", "self-consistent": false}}, "method": {"name": "magnetocrystalline anisotropy, for the crystal as relaxed in r²SCAN", "program": "dft"}, "notes": ["The remaining notes are on the crystal's structure and ground state.", "r²SCAN leaves the 4f electron of trivalent Ce at the Fermi level, which can make an insulator a metal. A partly filled 4f shell has several states in r²SCAN, and a calculation can end in one that is up to 0.1 eV per atom above the lowest.", "r²SCAN can give a metal moments that are too large, or that the real one lacks, and can choose the wrong order."], "caution": "The crystal's structure or ground state is in some doubt; see the notes after the results.", "structure": {"cell": {"a": 6.883, "b": 3.992, "c": 7.085, "beta": 109.22}, "sites": [["Na", "1a", 0, 0, 0], ["Na", "1e", 0.5, 0.5, 0], ["Ce", "1f", 0, 0.5, 0.5], ["In", "1g", 0.5, 0, 0.5], ["S", "2m", 0.2574, 0, 0.7354], ["S", "2n", 0.2756, 0.5, 0.2752]], "relaxed_in": "r²SCAN", "starting_structure": "a calculated one from the Alexandria database"}, "ground_state": {"method": "r²SCAN", "program": "dft", "energy_above_hull_meV_per_atom": 46, "magnetic_order": "ferromagnetic", "kind_of_order_is_decided_in_this_method": false}, "notes_on_the_results": {"notes": ["The anisotropy is not settled, since the spins' response to spin–orbit coupling could not be solved.", "The remaining notes are on the crystal's structure and ground state.", "The magnetic order is undecided, since the lowest states are too close to rank with confidence."]}, "run_times": {"this_calculation": ["r²SCAN single point with force-theorem magnetic anisotropy, stopped by an error (8 atoms, 252 k-points, spin-polarised): 37 s on 16 vCPUs (Intel Xeon)."]}}